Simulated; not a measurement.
{"formula": "Ce5Ta2O12", "space_group": "C2/m", "property": "effective masses", "method": {"name": "r²SCAN+U without spin–orbit coupling or phonons, as the bare bands' conductivity masses, averaged over each edge's carriers at 300 K", "program": "The DFT code and BoltzTraP2 26.3.1"}, "notes": ["A carrier's mass is the harmonic mean over directions.", "The distance to the next band is the least at one k-point, among the states within 0.1 eV of the edge.", "The masses are averaged over magnetic domains.", "Spin–orbit coupling on its heavy atoms can change the masses markedly.", "The moments are held in their order, which a real crystal may have lost at 300 K. Another order, even of nearly the same energy, can halve or double a heavy mass.", "Values are capped at 50 mₑ. A heavier mass is only rough, and the interpolation's noise can make it far too light.", "These masses can depend strongly on the U, and with the same U two codes differed by a quarter in one of our tests. Real carriers in such a crystal may hop as small polarons, which are left out.", "The remaining notes are on the crystal's structure and ground state.", "In our tests on UO₂, CeO₂ and CeF₃, the gap in r²SCAN+U was about 1 to 3 eV too narrow (against the measured gaps in Chen and Kaltsoyannis, J. Phys. Chem. C 126, 11426, 2022; Lukens et al., Chemical Science, 2023; and Itoh et al., Journal of Luminescence, 2009).", "r²SCAN+U can choose the wrong magnetic order, or give one to a crystal that really has none."], "caution": "Some of these results are doubtful; see the notes after them.", "structure": {"cell": {"a": 12.879, "b": 6.076, "c": 7.749, "beta": 107.39}, "sites": [["Ce", "2a", 0, 0, 0], ["Ce", "4i", 0.3074, 0, 0.1399], ["Ce", "4i", 0.3088, 0, 0.6708], ["Ta", "4h", 0, 0.2347, 0.5], ["O", "4i", -0.0007, 0, 0.3136], ["O", "4i", 0.4991, 0, 0.675], ["O", "8j", 0.1554, 0.2504, 0.0775], ["O", "8j", 0.1587, 0.2617, 0.5789]], "relaxed_in": "r²SCAN+U (U = 1 eV on Ce)", "starting_structure": "a calculated one from the Alexandria database"}, "values": {"electron_mass_mₑ": 3.5, "electron_masses_by_direction_mₑ": {"along c": 2.0, "along b": 2.7, "normal to the bc plane": "over 50"}, "electron_density_of_states_mass_mₑ": 5.0, "effective_density_of_conduction_states_at_300_K_per_cm3": 2.8e+20, "distance_to_the_next_conduction_band_of_its_spin_eV": 0.26, "hole_mass_mₑ": "over 50", "hole_masses_by_direction_mₑ": {"normal to the ab plane": 46, "along a": "over 50", "along b": "over 50"}, "hole_density_of_states_mass_mₑ": 19, "effective_density_of_valence_states_at_300_K_per_cm3": 2.1e+21, "distance_to_the_next_valence_band_of_its_spin_eV": 0.0}, "ground_state": {"method": "r²SCAN+U", "program": "dft", "energy_above_hull_meV_per_atom": 44, "magnetic_order": "antiferromagnetic"}, "notes_on_the_results": {"notes": ["Electrons: 2.05 mₑ along c, 2.72 along b and 240 normal to the bc plane, with a harmonic mean of 3.49. Their density-of-states mass, with all bands and valleys, is 5.00 mₑ. At the edge's own wavevector, the next band of its spin lies 0.63 eV higher. Among the states within 0.1 eV of the edge, that vertical distance falls to about 0.26 eV.", "Holes: 46.3 mₑ normal to the ab plane, 120 along a and 180 along b, with a harmonic mean of 85. Their density-of-states mass, with all bands and valleys, is 19.3 mₑ. At the edge's own wavevector, the next band of its spin lies 0.08 eV lower. Among the states within 0.1 eV of the edge, that vertical distance falls to zero.", "The gap of these bands, 0.69 eV, is well under HSE06's, 1.50, but HSE06 can overstate the gaps of such compounds, so either may be the nearer.", "The conduction band may be cerium's 4f, which r²SCAN misplaces.", "The magnetic cell is twice as large as the crystal's primitive cell. That folds the bands, so the next band can be the same one, brought from another wavevector."], "on_the_method": {"known_error": "We have no test on magnets or on bands as narrow as its electrons' and holes', whose masses depend strongly on the functional and the U, and whose real carriers often hop as small polarons."}}, "run_times": {"this_property": ["r²SCAN+U single point with band energies, 4 runs (38 atoms, 90 k-points, spin-polarised): from 5.7 min (bands at 56 k-points) to 14 min (bands at 293 k-points) on 16 vCPUs (Intel Xeon), summing to 44 min.", "BoltzTraP2, band interpolation and Boltzmann transport (38 atoms, 16 bands, 309 irreducible k-points): 4 s on 4 vCPUs (AMD EPYC).", "Together these used 12 vCPU-hours."]}}